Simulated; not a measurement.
{"formula": "Y2Co2Te", "space_group": "P6_3/mmc", "property": "magnetic ground state among collinear orders", "method": {"name": "r²SCAN", "program": "dft", "known_error": "On metals of V to Ni other than oxides and halides in our tests, it told rightly whether a magnet has a net moment or is an antiferromagnet in 82 of 96, made strong magnets' net moments 14% too large on average, and gave moments to 13 of 22 that have no magnetic order. Its competing phases and elements may have used any of our builds. Put on one zero, their energies agreed within 0.13 meV per atom in nine of ten, but about one magnetic run in fifty ended in another state."}, "notes": ["The moments are spins alone, and a site's is that within a sphere whose radius is about 0.4 of its atom's shortest bond.", "The values with spin–orbit coupling rest on a further run, with no atom moved and the spins started along c. All the others leave it out.", "Plain r²SCAN's moments in the antiferromagnetic metals that we tested were about right where the measured ones are large, but 1 to 2 μB too high where those are about 2 μB or less. Plain r²SCAN also gives moments, small or large, to many metals that have no magnetic order."], "caution": "Some of these results are doubtful; see the notes after them.", "structure": {"cell": {"a": 3.988, "c": 16.23}, "sites": [["Y", "4e", 0, 0, 0.1169], ["Co", "4f", "1/3", "2/3", 0.5055], ["Te", "2c", "1/3", "2/3", 0.25]], "relaxed_in": "r²SCAN", "starting_structure": "a calculated one, made by putting other elements into a structure from the Materials Project or the Crystallography Open Database and relaxing it with the learned potential PET-OMat"}, "values": {"magnetic_order": "antiferromagnetic", "kind_of_order_is_decided_in_this_method": false, "net_moment_μB_per_formula_unit": 0.0, "site_moments_μB": {"Y": [0.14, -0.14], "Co": [1.66, -1.66]}, "with_spin_orbit": {"sizes_of_spin_moments_μB": {"Co": 1.66}}, "without_it_on_the_same_k_points": {"sizes_of_spin_moments_μB": {"Co": 1.66}}, "list_of_orders": [{"order": "parallel spins", "energy_meV_per_magnetic_atom": 0}, {"order": "the ground state's order (spins opposed in none of the Co–Co pairs at 2.31 Å and all at 7.97 Å)", "energy_meV_per_magnetic_atom": 2.9}, {"order": "spins opposed in 1/3 of the Co–Co pairs at 2.31 Å and all at 7.97 Å", "energy_meV_per_magnetic_atom": 96}, {"order": "spins opposed in 1/3 of the Co–Co pairs at 2.31 Å and none at 7.97 Å", "energy_meV_per_magnetic_atom": 98}]}, "ground_state": {"method": "r²SCAN", "program": "dft", "energy_above_hull_meV_per_atom": 0}, "notes_on_the_results": {"notes": ["By their coarse meshes of k-points, the list's energies can be several meV off.", "The magnetic order is undecided, since the lowest states are too close to rank with confidence. One of them has a net moment of 2.2 μB per formula unit, and the values are for another. Spins are parallel out to 6.91 Å, and opposed in all of the Co–Co pairs at 7.94 Å and in none at 7.98 Å. The spins form alternating (001) layers, 8.1 Å apart.", "This is the lowest state found from 12 collinear starts. The list's distances and energies, per Co, are from rougher runs with fewer k-points, on the structure relaxed from parallel spins. With the two compared states relaxed and with the full k-points, this state lies 0.4 meV per Co below parallel spins. The list leaves out further states, from +117 up."]}}